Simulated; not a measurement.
{"formula": "Ba2SrRhO6", "space_group": "Fm-3m", "property": "altermagnetism and spin splitting", "method": {"name": "r²SCAN", "program": "dft", "known_error": "Its classing of a given order agreed with a second analysis for all 137 antiferromagnets in our tests, so it is as sure as the calculated order and structure."}, "notes": ["These values belong to the calculated collinear order, which may well not be the real one, and another order would have others.", "The remaining notes are on the crystal's structure and ground state.", "r²SCAN can choose the wrong magnetic order, or give one to a crystal that really has none."], "caution": "The crystal's structure or ground state is in some doubt; see the notes after the results.", "structure": {"cell": {"a": 8.545}, "sites": [["Ba", "8c", 0.25, 0.25, 0.25], ["Sr", "4a", 0, 0, 0], ["Rh", "4b", 0.5, 0.5, 0.5], ["O", "24e", 0.2759, 0, 0]], "relaxed_in": "r²SCAN", "starting_structure": "a calculated one from the Alexandria database"}, "values": {"is_altermagnet": false, "largest_spin_moment_within_a_sphere_μB": 1.29}, "ground_state": {"method": "r²SCAN", "program": "dft", "energy_above_hull_meV_per_atom": 10, "magnetic_order": "antiferromagnetic"}, "notes_on_the_results": {"notes": ["In the calculated order, spins are opposed in 2/3 of the Rh–Rh pairs at 6.04 Å and in none at 8.54 Å. The real crystal's pattern can be another.", "It isn't an altermagnet, since a translation takes one spin's atoms to the other's, which makes the two spins' bands the same at every k-point. None of the orders that were searched is one.", "The remaining notes are on the crystal's structure and ground state.", "The crystal lies 10 meV per atom above another structure of this formula, one from Alexandria in space group P2_1/c.", "Without a U, the gap in r²SCAN of a compound with moments on an open d shell can be several times too narrow.", "The ground state leaves out spin–orbit coupling, which is strong on Rh, and can change or remove the moments, and with them the order and any gap."]}}